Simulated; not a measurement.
{"formula": "LaZn12", "space_group": "I4/mmm", "property": "Bader charges", "method": {"name": "r²SCAN, with Bader's analysis of the density", "program": "our DFT code", "known_error": "In our tests on over 100 crystals, our DFT code's and VASP's mean charges of an element differed by 0.01 e in the median, and by about 0.3 e at most, in perchlorates, where our DFT code's match a calculation with all the electrons."}, "notes": ["Sites are numbered by element in the order of the structure's list, and are given only where an element's atoms differ by 0.05 e or more.", "A Bader charge is not an oxidation state: in a salt it's usually smaller, and in an alloy it also counts how the atoms share the space.", "Our own script averages the atoms' charges, and gives any maximum of the density on a bond between two like atoms of a non-metal or metalloid to those atoms.", "Electrons between the atoms, as in an electride, count as an atom's unless the density has a maximum there."], "structure": {"cell": {"a": 8.912, "c": 5.147}, "sites": [["La", "2a", 0, 0, 0], ["Zn", "8f", 0.25, 0.25, 0.25], ["Zn", "8i", 0.3571, 0, 0], ["Zn", "8j", 0.2736, 0.5, 0]], "relaxed_in": "r²SCAN", "starting_structure": "a calculated one from the Alexandria database"}, "values": {"mean_charges_e": {"La": 1.36, "Zn": -0.11}, "charges_of_unlike_sites_e": {"Zn1": -0.14, "Zn2": -0.04, "Zn3": -0.16}, "mean_basin_volumes_Å3": {"La": 21.8, "Zn": 15.2}}, "ground_state": {"method": "r²SCAN", "program": "our DFT code", "energy_above_hull_meV_per_atom": 41, "magnetic_order": "none"}, "run_times": {"this_property": ["Our DFT code, r²SCAN single point with Bader charges (13 atoms, 500 k-points): 65 s on 4 vCPUs (Intel Xeon)."]}}